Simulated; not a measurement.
{"formula": "Y3ZrO6", "space_group": "R-3", "property": "magnetic ground state among collinear orders", "method": {"name": "r²SCAN", "program": "dft", "known_error": "On insulators without a U in our tests, it told rightly whether a magnet has a net moment or is an antiferromagnet in 124 of 135, missed measured ordered moments by 0.4 μB on average, and gave an order to 9 of 22 that really have none. Its competing phases and elements may have used one too. Put on one zero, their energies agreed within 0.13 meV per atom in nine of ten, but about one magnetic run in fifty ended in another state."}, "caution": "Some of these results are doubtful; see the notes after them.", "values": {"magnetic_order": "none", "kind_of_order_is_decided_in_this_method": true, "net_moment_μB_per_formula_unit": 0.0}, "structure": {"cell": {"a": 9.476, "c": 11.17}, "sites": [["Y", "18f", 0.0368, 0.256, 0.2166], ["Zr", "3a", 0, 0, 0], ["Zr", "3b", 0, 0, 0.5], ["O", "18f", 0.0289, 0.2278, 0.4151], ["O", "18f", 0.032, 0.1871, 0.8849]], "relaxed_in": "r²SCAN", "starting_structure": "a calculated one from the Alexandria database"}, "ground_state": {"method": "r²SCAN", "program": "dft", "energy_above_hull_meV_per_atom": 88}, "notes_on_the_results": {"notes": ["No moments survive from a start with parallel spins.", "In r²SCAN, a gap as narrow as this crystal's is often half the real one, or less."]}}